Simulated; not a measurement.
{"formula": "RbTlPuF6", "space_group": "P-31c", "property": "magnetic ordering temperature, exchange couplings and magnons", "method": {"name": "r²SCAN+U (U = 1 eV on Pu) fit to collinear orders' energies, with a classical Monte Carlo", "program": "The DFT code and UppASD 6.0.2", "known_error": "Our tests had too few crystals with such spins to give its error."}, "notes": ["These values belong to the calculated collinear order, which may well not be the real one, and another order would have others.", "The couplings are from the energies of collinear orders, with the relaxed crystal held. 11 runs were made, in cells of up to 36 atoms. The k-meshes have 12 to 24 points. The order's distortion, which is averaged out of the structure, is left out of these runs too. It lowers the calculated order, so the model can understate that order's stability and its ordering temperature.", "The remaining notes are on the crystal's structure and ground state.", "An order of f orbitals can distort a crystal far more here than it really does.", "With spin–orbit coupling a gap in r²SCAN+U is usually too narrow, so it needn't be nearer the real one than the gap without.", "r²SCAN+U can choose the wrong magnetic order, or give one to a crystal that really has none."], "caution": "The crystal's structure or ground state is in some doubt; see the notes after the results.", "structure": {"cell": {"a": 6.943, "c": 8.974}, "sites": [["Rb", "2c", "1/3", "2/3", 0.25], ["Tl", "2b", 0, 0, 0], ["Pu", "2d", "2/3", "1/3", 0.25], ["F", "12i", 0.0714, 0.3993, 0.6226]], "relaxed_in": "r²SCAN+U (U = 1 eV on Pu)", "starting_structure": "a calculated one from the Alexandria database"}, "values": {"curie_temperature_K": null}, "ground_state": {"method": "r²SCAN+U", "program": "dft", "energy_above_hull_meV_per_atom": 81, "magnetic_order": "ferromagnetic", "kind_of_order_is_decided_in_this_method": false}, "notes_on_the_results": {"notes": ["Because of the f moments of Pu, none of the figures below is given as a value.", "They are fitted to E = −Σ J e·e over pairs of unit vectors, so a positive J favours parallel spins. There are 4 couplings, out to 9.2 Å, which take in those of longer bonds. Of the couplings, 1 is too small to tell from none, and taken as none. The fit misses the energies by 0.00 meV per spin, where those energies span 0.02 meV per spin. The spins are Pu 4.0 μB, by the orders' net moments. Spin–orbit coupling is left out, and the functional describes the f moments of Pu badly, so what follows may be far from the truth.", "No coupling reaches 0.01 meV, so its spins are as good as free, and there are no values.", "The remaining notes are on the crystal's structure and ground state.", "The ground state's moments on plutonium are the spins alone, without the orbital moments that spin–orbit coupling brings. The real moments on plutonium, and their order, may be quite different, or they may vanish.", "The magnetic order is undecided, since the lowest states are too close to rank with confidence.", "The gap depends on the order: in r²SCAN+U and on the same k-points, another state, with opposed spins and no net moment, has a gap that is 0.07 eV wider.", "An order of the f orbitals strains the crystal by up to 1.6% and shifts atoms by up to 0.04 Å, which is averaged out in the structure that is given."]}, "run_times": {"this_property": ["r²SCAN+U single point, 4 runs (spin-polarised): from 86 s (18 atoms, 24 k-points) to 6.0 min (36 atoms, 12 k-points) on 4 vCPUs (Intel Xeon), summing to 12 min.", "r²SCAN+U single point, 7 runs (36 atoms, 12 k-points, spin-polarised): 39 s to 2.7 min each on 16 vCPUs, summing to 8.9 min.", "Together these used 3.2 vCPU-hours."]}}